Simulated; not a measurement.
{"formula": "BaZn5", "space_group": "Cmcm", "property": "pair of antisites", "of": {"defect": "Ba and Zn on each other's sites", "charge": 0}, "method": {"name": "r²SCAN supercell, relaxed in a fixed cell", "program": "dft", "known_error": "It wasn't checked against measurement; in our tests larger cells changed it by up to 0.52 eV, and may change it by more where the two atoms aren't neighbours or leave their sites."}, "notes": ["An element's sites are numbered in the order in which the structure lists them."], "structure": {"cell": {"a": 10.789, "b": 8.289, "c": 5.27}, "sites": [["Ba", "4c", 0, 0.1646, 0.25], ["Zn", "4c", 0, 0.58, 0.25], ["Zn", "8e", 0.2978, 0, 0], ["Zn", "8g", 0.1942, 0.7716, 0.25]], "relaxed_in": "r²SCAN", "starting_structure": "a calculated one from the Materials Project"}, "values": {"energy_to_exchange_two_nearby_atoms_eV": null}, "ground_state": {"method": "r²SCAN", "program": "dft", "energy_above_hull_meV_per_atom": 0, "magnetic_order": "none"}, "notes_on_the_results": {"notes": ["Its energy isn't settled. One Ba lies 6.3 Å away, about as far as the supercell reaches, yet its bond to one Ba, which is 5.4 Å from the defect, goes from 3.79 to 4.10 Å. So the distortion may be that of the defect and its copies together, and a lone one's may differ. In a supercell of 48 atoms that repeats every 9.8 Å, the calculation gave 3.43 eV for the exchange of Ba–Zn1 (3.38 Å). A lone swap's energy in this crystal may be very different, so nothing here counts as a value. Ba–Zn1 (3.44 Å), Ba–Zn3 (3.41 Å), Ba–Zn3 (3.87 Å), Ba–Zn2 (3.77 Å) and Ba–Zn2 (3.73 Å) don't count, since on relaxing one of the two atoms goes back to its own site. But the exchange of Ba–Zn1 (3.44 Å) then leaves another defect, with an atom of Zn 2.2 Å from the nearest Zn site. That takes only about 2.5 eV, on the relaxation's k-points and with no further check, so the crystal may disorder more easily than its swap suggests."]}, "run_times": {"this_property": ["The learned potential PET-OMat, relaxations of a supercell with an antisite pair, 2 runs (48 atoms, 6 defect positions): 43 to 65 s each on 16 vCPUs (AMD EPYC).", "r²SCAN relaxation in a fixed cell, 14 runs (48 atoms, 16 k-points): from 26 s (5 steps) to 2.5 min (17 steps) on 16 vCPUs, summing to 16 min.", "r²SCAN single point, 4 runs: from 14 s (12 atoms, 576 k-points) to 3.8 min (48 atoms, 144 k-points) on 16 vCPUs (AMD EPYC), summing to 9.4 min.", "r²SCAN single point (12 atoms, 64 k-points): 11 s on 4 vCPUs (AMD EPYC).", "Together these used 7.3 vCPU-hours.", "Its runs, timed or not, include those on the perfect crystal."]}}